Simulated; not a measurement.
{"formula": "KNaGdTaO5", "space_group": "P4/nmm", "property": "infrared spectrum", "method": {"name": "r²SCAN, from the harmonic vibrations at Γ and the Born charges, with those charges from Berry phases, and with the electronic permittivity in HSE06", "program": "dft", "known_error": "In our tests of r²SCAN on 200 measured infrared and Raman lines of 41 crystals, half of the frequencies were within 1.6% and nine in ten within 7%, soft ones worst, but no intensity was compared with a measurement; none of those tests was on a magnet."}, "notes": ["In our tests HSE06's electronic permittivity was 5% below the measured one in MnO, and 7 to 25% below PBEsol+U's in four oxides.", "By symmetry, the optical modes are 5A1g + 3B1g + 2B2g + 8Eg, seen in Raman spectra alone; 6A2u + 7Eu, seen in infrared spectra alone; and A1u + A2g + 2B1u + B2u, seen in neither.", "Only a few kinds of bond are examined in naming a mode's motion, so it may also stretch others.", "The lines are at their harmonic, transverse frequencies. Stability away from Γ wasn't calculated. Intensities are areas, averaged over directions and for a mole of the formula as it's written. A relative one has the largest as 100, and is null where symmetry forbids the line. Brackets give the direction of the field that is absorbed. Only the main shares of the kinetic energy are given.", "The values leave out spin–orbit coupling.", "The remaining notes are on the crystal's structure and ground state.", "In a wide-gap oxide of Ti, V, Nb, Ta, Mo or W, the gap in r²SCAN is typically 0 to 15% below the measured edge of absorption, by our tests.", "r²SCAN can choose the wrong magnetic order, or give one to a crystal that really has none."], "caution": "The crystal's structure or ground state is in some doubt; see the notes after the results.", "values": {"infrared_active_lines": 13, "strongest_line_cm-1": 331, "its_intensity_km_per_mol": 1840, "total_intensity_km_per_mol": 5414, "highest_polar_longitudinal_frequency_cm-1": 845, "lines": [{"frequency_cm-1": 69, "symmetry": "B1g", "relative_intensity": null, "raman_active": true, "kinetic_energy": "K 87%"}, {"frequency_cm-1": 79, "symmetry": "A2u (∥ c)", "relative_intensity": 6, "raman_active": false, "kinetic_energy": "K 88%"}, {"frequency_cm-1": 80, "symmetry": "Eg", "relative_intensity": null, "raman_active": true, "kinetic_energy": "Ta 62%, Gd 18%", "motion": "shifts TaO₅ groups"}, {"frequency_cm-1": 103, "symmetry": "A2g", "relative_intensity": null, "raman_active": false, "kinetic_energy": "O 100%", "motion": "turns TaO₅ groups"}, {"frequency_cm-1": 104, "symmetry": "Eu (⊥ c)", "relative_intensity": 0, "raman_active": false, "kinetic_energy": "K 64%, Gd 28%"}, {"frequency_cm-1": 108, "symmetry": "B1g", "relative_intensity": null, "raman_active": true, "kinetic_energy": "Gd 87%"}, {"frequency_cm-1": 129, "symmetry": "Eg", "relative_intensity": null, "raman_active": true, "kinetic_energy": "K 82%"}, {"frequency_cm-1": 135, "symmetry": "Eg", "relative_intensity": null, "raman_active": true, "kinetic_energy": "Gd 73%"}, {"frequency_cm-1": 140, "symmetry": "Eu (⊥ c)", "relative_intensity": 25, "raman_active": false, "kinetic_energy": "Gd 34%, Ta 28%, K 25%"}, {"frequency_cm-1": 148, "symmetry": "A1g", "relative_intensity": null, "raman_active": true, "kinetic_energy": "Ta 84%", "motion": "shifts TaO₅ groups"}, {"frequency_cm-1": 157, "symmetry": "B1u", "relative_intensity": null, "raman_active": false, "kinetic_energy": "O 100%", "motion": "bends TaO₅ groups"}, {"frequency_cm-1": 169, "symmetry": "Eu (⊥ c)", "relative_intensity": 6, "raman_active": false, "kinetic_energy": "O 85%", "motion": "turns TaO₅ groups"}, {"frequency_cm-1": 180, "symmetry": "A2u (∥ c)", "relative_intensity": 2, "raman_active": false, "kinetic_energy": "Gd 60%, Ta 34%"}, {"frequency_cm-1": 203, "symmetry": "Eg", "relative_intensity": null, "raman_active": true, "kinetic_energy": "O 75%, Na 15%", "motion": "turns TaO₅ groups"}, {"frequency_cm-1": 210, "symmetry": "A1u", "relative_intensity": null, "raman_active": false, "kinetic_energy": "O 100%", "motion": "turns TaO₅ groups"}, {"frequency_cm-1": 235, "symmetry": "A1g", "relative_intensity": null, "raman_active": true, "kinetic_energy": "Na 92%"}, {"frequency_cm-1": 241, "symmetry": "A2u (∥ c)", "relative_intensity": 3, "raman_active": false, "kinetic_energy": "Na 95%"}, {"frequency_cm-1": 257, "symmetry": "Eu (⊥ c)", "relative_intensity": 7, "raman_active": false, "kinetic_energy": "Na 78%"}, {"frequency_cm-1": 276, "symmetry": "Eg", "relative_intensity": null, "raman_active": true, "kinetic_energy": "Na 65%, O 27%"}, {"frequency_cm-1": 285, "symmetry": "B2g", "relative_intensity": null, "raman_active": true, "kinetic_energy": "O 100%", "motion": "bends TaO₅ groups"}, {"frequency_cm-1": 285, "symmetry": "Eu (⊥ c)", "relative_intensity": 12, "raman_active": false, "kinetic_energy": "O 92%", "motion": "bends TaO₅ groups"}, {"frequency_cm-1": 331, "symmetry": "Eu (⊥ c)", "relative_intensity": 100, "raman_active": false, "kinetic_energy": "O 80%, Ta 20%", "motion": "bends TaO₅ groups"}, {"frequency_cm-1": 360, "symmetry": "Eg", "relative_intensity": null, "raman_active": true, "kinetic_energy": "O 88%", "motion": "bends TaO₅ groups"}, {"frequency_cm-1": 369, "symmetry": "Eg", "relative_intensity": null, "raman_active": true, "kinetic_energy": "O 89%", "motion": "bends TaO₅ groups"}, {"frequency_cm-1": 385, "symmetry": "A2u (∥ c)", "relative_intensity": 25, "raman_active": false, "kinetic_energy": "O 81%", "motion": "bends TaO₅ groups"}, {"frequency_cm-1": 445, "symmetry": "A1g", "relative_intensity": null, "raman_active": true, "kinetic_energy": "O 95%", "motion": "bends TaO₅ groups"}, {"frequency_cm-1": 481, "symmetry": "B1g", "relative_intensity": null, "raman_active": true, "kinetic_energy": "O 100%", "motion": "bends TaO₅ groups"}, {"frequency_cm-1": 542, "symmetry": "B1u", "relative_intensity": null, "raman_active": false, "kinetic_energy": "O 100%", "motion": "stretches Ta–O antisymmetrically"}, {"frequency_cm-1": 553, "symmetry": "B2u", "relative_intensity": null, "raman_active": false, "kinetic_energy": "O 100%", "motion": "bends TaO₅ groups"}, {"frequency_cm-1": 573, "symmetry": "B2g", "relative_intensity": null, "raman_active": true, "kinetic_energy": "O 100%", "motion": "stretches Ta–O antisymmetrically"}, {"frequency_cm-1": 601, "symmetry": "Eu (⊥ c)", "relative_intensity": 68, "raman_active": false, "kinetic_energy": "O 94%", "motion": "stretches Ta–O antisymmetrically"}, {"frequency_cm-1": 610, "symmetry": "Eg", "relative_intensity": null, "raman_active": true, "kinetic_energy": "O 92%", "motion": "stretches Ta–O antisymmetrically"}, {"frequency_cm-1": 729, "symmetry": "A2u (∥ c)", "relative_intensity": 32, "raman_active": false, "kinetic_energy": "O 93%", "motion": "stretches Ta–O"}, {"frequency_cm-1": 748, "symmetry": "A1g", "relative_intensity": null, "raman_active": true, "kinetic_energy": "O 92%", "motion": "stretches Ta–O"}, {"frequency_cm-1": 816, "symmetry": "A1g", "relative_intensity": null, "raman_active": true, "kinetic_energy": "O 97%", "motion": "stretches Ta–O"}, {"frequency_cm-1": 820, "symmetry": "A2u (∥ c)", "relative_intensity": 8, "raman_active": false, "kinetic_energy": "O 98%", "motion": "stretches Ta–O"}]}, "structure": {"origin_choice": 2, "cell": {"a": 5.666, "c": 8.215}, "sites": [["K", "2a", 0.75, 0.25, 0], ["Na", "2c", 0.25, 0.25, 0.2413], ["Gd", "2b", 0.75, 0.25, 0.5], ["Ta", "2c", 0.25, 0.25, 0.7394], ["O", "2c", 0.25, 0.25, 0.9641], ["O", "8j", 0.018, 0.018, 0.6677]], "relaxed_in": "r²SCAN", "starting_structure": "a calculated one from the Materials Project"}, "ground_state": {"method": "r²SCAN", "program": "dft", "energy_above_hull_meV_per_atom": 0, "magnetic_order": "ferromagnetic", "kind_of_order_is_decided_in_this_method": false}, "notes_on_the_results": {"notes": ["The Born charges, as means over directions and each element's atoms, are 1.22 for K, 1.18 for Na, 3.77 for Gd, 4.24 for Ta and −2.08 for O. A line's dipole needn't follow from the mean Born charges, since their principal values run from −3.14 to −1.12 for O.", "The remaining notes are on the crystal's structure and ground state.", "The magnetic order is undecided, since the lowest states are too close to rank with confidence.", "The gap depends on the order: in r²SCAN and on the same k-points, another state, with opposed spins and no net moment, has a gap that is 0.31 eV wider."]}, "run_times": {"this_property": ["r²SCAN finite-difference Γ-point phonons with their ground state (18 atoms, 36 k-points, spin-polarised): 89 s on 16 vCPUs (AMD EPYC).", "r²SCAN single point with Berry-phase polarisation, 16 runs (18 atoms, 48 k-points, spin-polarised): 18 to 57 s each on 4 vCPUs, summing to 11 min.", "r²SCAN single point with Berry-phase polarisation, 2 runs (18 atoms, 48 k-points, spin-polarised): 13 to 23 s each on 16 vCPUs.", "HSE06 single point (18 atoms, 18 k-points, spin-polarised): 30 s on 16 vCPUs (Intel Xeon).", "HSE06 DFPT permittivity and Born charges with their ground state (18 atoms, 18 k-points, further k-points of its own for the field's response, spin-polarised): 5.7 min on 32 vCPUs (Intel Xeon).", "Together these used 4.5 vCPU-hours."]}}